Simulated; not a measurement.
{"formula": "YNi12B6", "space_group": "R-3m", "property": "dilute substitutional solute", "of": {"solute": "Te"}, "method": {"name": "r²SCAN supercell, relaxed in a fixed cell and corrected for its strain", "program": "dft", "known_error": "In pure non-magnetic metals, plain r²SCAN missed 22 measured heats of solution by 0.13 eV on average and up to 0.5, 32 changes of volume by 0.6 Å³ and up to 3.8, with transition metals' the worst, and 18 bindings with a vacancy by 0.07 eV and up to 0.2, and all three heats at saturation were 0.3 to 0.7 eV too high; no compound was checked."}, "notes": ["One atom of Te took the place of one of Y or B or Ni in a supercell of 76 atoms that repeats every 9.4 Å, and the atoms were relaxed in the fixed cell. Each of four unlike sites was calculated.", "An element's sites are numbered in the order in which the structure lists them."], "caution": "Some of these results are doubtful; see the notes after them.", "values": {"replaces": "Y", "heat_of_solution_from_its_element_eV": 2.16, "chemical_potential_of_the_replaced_atom_for_that_heat_from_its_element_eV": -2.38, "heat_of_solution_at_saturation_eV": 3.4, "change_of_volume_Å3_per_solute_atom": 3.6}, "structure": {"cell": {"a": 9.417, "c": 7.316}, "sites": [["Y", "3a", 0, 0, 0], ["Ni", "18g", 0.3695, 0, 0.5], ["Ni", "18h", 0.0889, 0.9111, 0.365], ["B", "18h", 0.1451, 0.8549, 0.6199]], "relaxed_in": "r²SCAN", "starting_structure": "a calculated one from the Materials Project"}, "ground_state": {"method": "r²SCAN", "program": "dft", "energy_above_hull_meV_per_atom": 0, "magnetic_order": "none"}, "notes_on_the_results": {"notes": ["Its heat of solution on Y is 2.16 eV, counted from trigonal Te (space group P3_121). That is for the growth of the host that favours the solute most, with a chemical potential, counted from the element at 0 K, of −2.38 eV for Y, in equilibrium with solid Ni₂B from the Materials Project. The heat would be 2.27 eV on B, 2.98 eV on Ni2 and 4.24 eV on Ni1, in the growth that favours each. So those differences needn't be site preferences. The Te prefers the site of Y to that of B by 0.40 eV where the host is grown poorest in Y, the site of B to that of Y by 0.46 eV where it is poorest in B, and the site of Y to that of B by 0.78 eV where it is poorest in Ni. At saturation the heat on Y is 3.40 eV, with chemical potentials, counted from the elements at 0 K, of −1.24 eV for Te and −2.38 eV for Y, in equilibrium with solid Ni₂B from the Materials Project and solid Y₂Te₃ from the Materials Project. The higher the heat at saturation, the less dissolves.", "With the Te on Y, relaxing moves the nearest atoms: 18 Ni by under 0.01 Å on average; 6 B by 0.07 Å outwards on average. The Te ends 0.56 Å off the site, and as nearest neighbours has 9 Ni at 2.61 to 3.02 Å. By the cell's stress and the host's bulk modulus, each atom of Te would swell the crystal by 3.6 Å³, or 37% of a mean atom's volume. This state has no moments, and no run started with one on the solute.", "On B the Te would change the volume by +17.6 Å³, ends 0.55 Å off the site, and has 8 Ni at 2.34 to 2.51 Å. On Ni2 it would change the volume by +10.6 Å³, and has 9 Ni at 2.47 to 2.75 Å and 3 B at 2.50 to 2.58 Å. On Ni1 it would change the volume by +13.1 Å³, and has 4 B at 2.39 to 2.41 Å and 7 Ni at 2.42 to 2.62 Å.", "No site between the atoms was calculated. Each cell was relaxed again after the Te had been pushed 0.3 Å off its place, so that no symmetry could hold it. That lowered the cell's energy by 0.24 eV for the lone Te on Y, and the results above are for that form. A lower form may still have been missed. Zero-point motion and the entropy of vibrations are left out."]}, "run_times": {"this_property": ["Choice of a supercell: 1 s on 16 vCPUs (AMD EPYC).", "r²SCAN single point, 13 runs: from 10 s (19 atoms, 800 k-points) to 7.7 min (76 atoms, 200 k-points) on 16 vCPUs, summing to 28 min.", "r²SCAN relaxation in a fixed cell, 13 runs (76 atoms, 25 k-points): from 24 s (4 steps) to 4.9 min (7 steps) on 16 vCPUs, summing to 18 min.", "Together these used 12 vCPU-hours.", "Its runs, timed or not, include those on the perfect crystal, but not any shared ones behind its elements' energies and its competing phases."]}}